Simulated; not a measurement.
{"formula": "YbCmSe3", "space_group": "Cmcm", "property": "relaxed structure and formation energy", "method": {"name": "r²SCAN+rVV10", "program": "dft", "known_error": "On compounds of Pa to Cm in our tests, with or without rVV10, it missed over 50 measured formation enthalpies by 0.07 to 0.08 eV per atom and 147 volumes by 2.2% on average."}, "notes": ["DFT took every step of the relaxation. No distortion of lower symmetry was looked for, except any that an order of spins or orbitals brings, so the crystal may be unstable against one.", "The values with spin–orbit coupling rest on a further run, with no atom moved and the spins started along c. All the others leave it out. With Pa to Cm we haven't tested the coupling's effect on the formation energy against measurement, and it can differ much between functionals and between programs.", "The hull is built from a list of measured and predicted phases of these elements, in the same method. Most of those were relaxed by a learned potential and then loosely by DFT, which in a few left the potential's cell as it was.", "In our tests the cohesive energies of Th to Cm missed by up to 1 eV per atom.", "The density takes Cm's mass number as 247.", "The states at the Fermi level are averaged over about 0.1 eV.", "A label such as Se1 counts that element's sites, in the structure's order.", "Nearly all the compounds of Cm from which the hull is built are copies of like elements' compounds, so a missing competing phase is likelier than usual.", "r²SCAN binds trivalent Yb too weakly, by about 0.6 eV for each Yb atom beyond its usual error, and divalent YbCl₂ by 0.4, in our tests against measurement. It also puts Yb's filled 4f levels too high, which narrows the gap of a compound of divalent Yb or closes it.", "Curium has no stable isotope, so this crystal is radioactive.", "r²SCAN+rVV10 can give a metal moments that are too large, or that the real one lacks, and can choose the wrong order."], "caution": "Some of these results are doubtful; see the notes after them.", "values": {"formation_energy_eV_per_atom": -1.975, "energy_above_hull_meV_per_atom": 43, "cohesive_energy_eV_per_atom": 4.87, "band_gap_eV": 0.0, "states_at_fermi_level_per_eV_per_atom": 0.62, "unenhanced_sommerfeld_coefficient_mJ_per_K2_per_mol_of_atoms": 1.46, "density_g_per_cm3": 8.51, "volume_Å3_per_atom": 25.65, "magnetic_order": "ferrimagnetic", "kind_of_order_is_decided_in_this_method": false, "net_moment_μB_per_formula_unit": 6.14, "formation_energy_with_spin_orbit_eV_per_atom": -1.976, "band_gap_with_spin_orbit_eV": 0.0, "states_at_fermi_level_with_spin_orbit_per_eV_per_atom": 0.73, "dimensions_of_bonding": 3, "is_polar": false, "nearest_neighbours_Å": {"Yb–Se": 2.73, "Cm–Se": 2.88}, "neighbours": {"Yb": "6 Se (2 at 2.73 and 4 at 2.84 Å) [YbSe₆ octahedron, angles 86 to 94°]", "Cm": "8 Se (2 at 2.88, 4 at 3.02 and 2 at 3.41 Å)", "Se1": "2 Yb at 2.73 Å and 2 Cm at 2.88 Å", "Se2": "2 Yb at 2.84 Å and 3 Cm (2 at 3.02 and 1 at 3.41 Å)"}, "shortest_distances_of_other_pairs_Å": {"Yb–Yb": 3.99, "Cm–Cm": 3.99}, "lowest_mixture_of_other_formulas": [{"formula": "Yb3Se4", "space_group": "C2/m", "share_of_atoms": 0.467, "formation_energy_eV_per_atom": -2.077, "structure_is_by_analogy": true}, {"formula": "Cm2Se3", "space_group": "Pnma", "share_of_atoms": 0.292, "formation_energy_eV_per_atom": -2.073, "structure_is_by_analogy": true}, {"formula": "Cm10Se19", "space_group": "P4_2/n", "share_of_atoms": 0.242, "formation_energy_eV_per_atom": -1.839, "structure_is_by_analogy": true}], "energy_above_that_mixture_meV_per_atom": 43}, "structure": {"cell": {"a": 3.986, "b": 13.034, "c": 9.872}, "sites": [["Yb", "4a", 0, 0, 0], ["Cm", "4c", 0, 0.2507, 0.25], ["Se", "4c", 0, 0.9099, 0.25], ["Se", "8f", 0, 0.3538, 0.567]], "relaxed_in": "r²SCAN+rVV10", "before_relaxation": {"source": "a guess, made by putting other elements into another crystal's structure, with its cell estimated from like compounds, by learned potentials and a fit to DFT's volumes", "space_group": "Cmcm", "cell": {"a": 3.956, "b": 13.459, "c": 9.62}, "sites": [["Yb", "4a", 0, 0, 0], ["Cm", "4c", 0, 0.2509, 0.25], ["Se", "4c", 0, 0.9047, 0.25], ["Se", "8f", 0, 0.3548, 0.5667]]}}, "notes_on_the_results": {"notes": ["Two compounds that might be among its lowest competing phases, Yb₁₁Cm₄Se₂₂ (structure by analogy, space group C2/m, with 37 atoms in its primitive cell) and Yb₃CmSe₆ (structure by analogy, space group P2_1/m, with 20 atoms in its primitive cell), went uncalculated, so the energy above the hull may be too low.", "One structure of this formula that might lie lower, YbCmSe₃ (structure by analogy, space group P2_1/m, with 20 atoms in its primitive cell), went uncalculated, so the energy above the hull may be too low.", "Through its 6 Se, Yb shares edges with 2 Yb and 6 Cm, and corners with 2 Yb (Yb–Se–Yb 129°) and 4 Cm. Through its 8 Se, Cm shares faces with 2 Cm, edges with 6 Yb and 4 Cm, and corners with 4 Yb.", "The formation energy is relative to fcc Yb, antiferromagnetic distorted double hcp Cm and trigonal Se.", "No other structure of this formula was found to lie lower.", "The relaxed crystal is itself among the listed phases, one built by analogy with a form of SmYbSe₃.", "The magnetic order is undecided, since the lowest states are too close to rank with confidence.", "With an open 4f shell on Yb, the crystal may really have a gap: in our tests r²SCAN left none in NaYbS₂, to which HSE06 gave 2.2 eV."]}, "run_times": {"relaxation_and_ground_state": ["r²SCAN+rVV10 single point (10 atoms, 48 k-points, spin-polarised): 4.5 min on 4 vCPUs (Intel Xeon).", "r²SCAN+rVV10 single point, 15 runs (spin-polarised): from 67 s (10 atoms, 160 k-points, light settings) to 31 min (20 atoms, 240 k-points) on 16 vCPUs, summing to 80 min.", "r²SCAN+rVV10 single point (20 atoms, 240 k-points, spin-polarised): 43 min on 32 vCPUs (Intel Xeon).", "r²SCAN+rVV10 relaxation (10 atoms, 160 k-points, spin-polarised, 6 steps): 7.0 min on 16 vCPUs (Intel Xeon).", "r²SCAN+rVV10 single point, with its SCF unconverged (20 atoms, 240 k-points, spin-polarised): 23 min on 16 vCPUs (Intel Xeon).", "r²SCAN+rVV10 single point with band energies (10 atoms, 480 k-points, bands at 168 k-points, spin-polarised): 5.0 min on 16 vCPUs (Intel Xeon).", "r²SCAN+rVV10 single point with density of states (10 atoms, 96 k-points, 768-point k-mesh for the density of states, spin-polarised): 1.9 min on 16 vCPUs (Intel Xeon).", "r²SCAN+rVV10+SOC single point with density of states (10 atoms, 96 k-points, 768-point k-mesh for the density of states): 11 min on 16 vCPUs (Intel Xeon).", "Together these used 57 vCPU-hours."]}}